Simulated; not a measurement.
{"formula": "Ag2CdSiSe4", "space_group": "I-42m", "property": "orbital make-up of the electronic states", "method": {"name": "r²SCAN+rVV10, with Löwdin's projections of the states", "program": "our DFT code", "known_error": "In our tests on 61 crystals, our DFT code and VASP agreed within 0.05 eV on a centre and 1 point on a share nine times in ten, but another choice of orbitals often changes a share by 10 to 60% of itself, and typically moves a centre by 0.1 eV, or by 0.3 for an early metal's d and 0.7 for a metal's p."}, "notes": ["Our DFT code projects the states on free atoms' orbitals, made orthogonal by Löwdin's method, and our own script averages over energy, so counts and shares are approximate.", "A shell's centre is the mean energy of the middle 80% of its filled states, over all its element's atoms, and its marks are the means around their 10% and 90% points. Its count includes its share of the bonds, so a formally empty shell has one too.", "In our tests against measurement (in arXiv:1505.05245 and arXiv:2007.11150), r²SCAN put the d states of Zn and Cd 1.6 to 3.2 eV too high.", "Energies are from the valence-band top, and states are counted down to −12 eV, or −17 for Cd 4d, Si 3p and Se 4p. A shell may have gaps between its marks, so its centre is a mean and needn't be a level. Weight in a distant band can pull a mark far out, and the centre too.", "The shares of the highest filled and the lowest empty state are means over any states that are degenerate with them. Those within 0.3 eV can differ, since a flatter band nearby can outweigh that state.", "These states are calculated without spin–orbit coupling, which would split Se 4p.", "The remaining notes are on the crystal's structure and ground state.", "Another structure of this formula, one from our own calculations in space group I-4, lies 12 meV per atom below the crystal.", "r²SCAN+rVV10 puts Cu's and Ag's filled d levels too high, so such a compound's gap is typically 0.6 to 1.1 eV too narrow, and can close."], "caution": "Some of these results are doubtful; see the notes after them.", "values": {"filled_shells": {"Ag 4d": {"electrons_per_atom": 9.9, "centre_eV": -3.35, "lower_mark_eV": -4.5, "upper_mark_eV": -1.5}, "Cd 4d": {"electrons_per_atom": 10.0, "centre_eV": -8.63, "lower_mark_eV": -8.8, "upper_mark_eV": -8.4}, "Si 3p": {"electrons_per_atom": 2.2, "centre_eV": null, "lower_mark_eV": null, "upper_mark_eV": -2.4}, "Se 4p": {"electrons_per_atom": 4.8, "centre_eV": -3.01, "lower_mark_eV": -5.7, "upper_mark_eV": -0.6}}, "shares_within_0.3_eV_of_the_valence_band_top_percent": {"Se 4p": 73, "Ag 4d": 23, "Si 3p": 1, "the rest": 3}, "shares_within_0.3_eV_of_the_conduction_band_bottom_percent": {"Se 4p": 15, "Ag 4d": 2, "the rest": 82}, "shares_of_the_highest_filled_state_percent": {"Se 4p": 77, "Ag 4d": 21, "the rest": 2}, "shares_of_the_lowest_empty_state_percent": {"Se 4p": 7, "Ag 4d": 1, "the rest": 92}}, "structure": {"cell": {"a": 5.805, "c": 12.01}, "sites": [["Ag", "4d", 0, 0.5, 0.25], ["Cd", "2a", 0, 0, 0], ["Si", "2b", 0, 0, 0.5], ["Se", "8i", 0.2217, 0.2217, 0.3846]], "relaxed_in": "r²SCAN+rVV10", "starting_structure": "a calculated one, made by putting other elements into a structure from the Materials Project or the Crystallography Open Database and relaxing it with the learned potential PET-OMat"}, "ground_state": {"method": "r²SCAN+rVV10", "program": "our DFT code", "energy_above_hull_meV_per_atom": 30, "magnetic_order": "none"}, "notes_on_the_results": {"notes": ["Part of Si 3p lies far down, among the s bands, which pull its lower mark down to −13.4 eV, and can pull its centre too, which comes out at −6.51 eV, so neither is given as a value.", "The rest of the states lies in shells that aren't named, such as most elements' outer s, or in no orbital, as between the atoms. At the conduction-band bottom it is so large that the named shells are a poor description. Most metals' empty p shells aren't projected on, so their neighbours' counts and shares take in part of that weight."]}, "run_times": {"this_property": ["Our DFT code, r²SCAN+rVV10 single point with density of states (8 atoms, 6×6×6 k-mesh, 11×11×11 k-mesh for the density of states): 22 s on 16 vCPUs (AMD EPYC)."]}}